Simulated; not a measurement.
{"formula": "Li3DySb2", "space_group": "P-3m1", "property": "point defect", "of": {"defect": "interstitial Sb"}, "method": {"name": "r²SCAN supercell at one k-point, searched from several starting structures in PBEsol, corrected for its size, and set against HSE06's band edges", "program": "VASP 6.6.1, with our DFT code for the band edges and the permittivity, and pydefect 0.10.1 for the correction", "known_error": "This sort of defect wasn't checked systematically, but donors' levels deeper than 0.1 eV were 0.4 eV from measured ones on average, and anion vacancies' 0.6 eV; formation energies were 0.5 eV off for Schottky and Frenkel pairs, nearly all in halides, and a like calculation of neutral oxygen vacancies was 0.8 eV off; those tests had no host whose gap r²SCAN closes."}, "notes": ["Charges from −1 to −3 were calculated, in a supercell of 54 atoms whose images lie 10.6 Å apart. There, at one mean-value k-point, away from Γ, VASP relaxed ten defect structures with PBEsol, and then, with r²SCAN, the best at each charge that the defect held. A relaxation stops, often at its first step in the second functional, once it is predicted to gain under 4 meV more in the first or 8 meV in the second, and that gain is counted. One that runs out of steps may have up to 50 meV left. The size correction (after Kumagai and Oba) uses a static permittivity of 24 to 28 by axis, from our DFT code's perturbation theory with r²SCAN. That functional gives this crystal next to no gap, so the permittivity is a rough one, from a coarse k-mesh that avoids the points of high symmetry.", "The remaining notes are on the crystal's structure and ground state.", "Dy is calculated as trivalent, with its 4f electrons held in the core, so their moment and levels are left out. Its PAW file is pslibrary's, regenerated with an added f projector that was set by agreement with VASP.", "The ground state's values with spin–orbit coupling are our DFT code's without it, plus the changes that VASP finds in r²SCAN, since our DFT code can't add it with our PAW files that hold 4f electrons in the core."], "caution": "Some of these results are doubtful; see the notes after them.", "structure": {"cell": {"a": 4.527, "c": 7.172}, "sites": [["Li", "1a", 0, 0, 0], ["Li", "2d", "1/3", "2/3", 0.1475], ["Dy", "1b", 0, 0, 0.5], ["Sb", "2d", "1/3", "2/3", 0.7479]], "relaxed_in": "r²SCAN", "starting_structure": "a calculated one from the Materials Project"}, "values": {"host_band_gap_eV": 0.12, "stable_charges": [0, -1], "further_charges_may_be_stable": true, "transition_levels": [{"charges": "0/-1", "above_valence_band_eV": 0.01, "below_conduction_band_eV": 0.12, "kind": "shallow acceptor"}], "formation_energy_with_fermi_level_at_valence_band_top_eV": {"0": 3.47, "-1": 3.48}, "formation_energy_with_fermi_level_in_mid_gap_eV": 3.41, "growth_for_these_energies": {"favours_the_defect": "most", "chemical_potentials_from_elements_at_0_K_eV": {"Sb": 0.0}, "in_equilibrium_with": ["elemental Sb"]}, "opposite_growth": {"chemical_potentials_from_elements_at_0_K_eV": {"Sb": -2.66}, "in_equilibrium_with": ["solid Li₃Sb from the Materials Project", "solid LiDySb (structure by analogy)"], "adds_to_formation_energy_eV": 2.66}}, "ground_state": {"method": "r²SCAN", "program": "our DFT code", "energy_above_hull_meV_per_atom": 0, "magnetic_order_without_4f_moments": "none"}, "notes_on_the_results": {"notes": ["Aligned by the mean electrostatic potential, HSE06's valence-band top lies 0.13 eV below r²SCAN's, and its conduction-band bottom 0.01 eV below r²SCAN's, whose gap is 0.01 eV with the supercell's settings. Since its bands meet or nearly do, r²SCAN's edges needn't be the same states as HSE06's, so whatever rests on them is rough. Spin–orbit coupling is left out, and may narrow that gap by up to a few tenths of an eV. The 4f electrons of Dy are held in the core, so any band edge, level or trapping that they would bring is left out. Unless it is said below, a deep level stays put while those edges move, so its depth changes by that edge's shift.", "The level (0/−1) is shallow: no supercell had that charge, and a hydrogen-like model with a calculated band mass of 0.23 free-electron masses binds it by under 0.01 eV.", "At a charge of −1, it has 2 Li at 2.77 to 2.82 Å, 2 Sb at 2.80 to 2.90 Å and 3 Dy at 2.81 to 3.43 Å, and one Sb atom has moved 0.8 Å away from it.", "No run was made at a charge of 0, so a deeper state there isn't ruled out. No run was made at a positive charge, since the search stops where PBEsol shows no level of the defect's own for more holes, so such a state isn't ruled out.", "Only its likeliest places were calculated, so a lower one may have been missed. With so narrow a gap in r²SCAN the bands are far from parabolic, so the band mass is rough, and so is a shallow level's depth. Only the nearest neighbours are listed, so longer bonds may be left out.", "The remaining notes are on the crystal's structure and ground state.", "The ground state's bands, in r²SCAN, touch or overlap only slightly, and that functional can close a real gap."]}, "run_times": {"this_property": ["Our DFT code, r²SCAN single point, 2 runs (6 atoms): 6 s (100 k-points) and 8 s (384 k-points) on 4 vCPUs (AMD EPYC).", "Our DFT code, HSE06 single point with band energies (6 atoms, 144 k-points, bands at 1 k-point): 38 s on 16 vCPUs (AMD EPYC).", "Our DFT code, r²SCAN single point with band energies (6 atoms, 196 k-points, bands at 4 k-points): 7 s on 4 vCPUs (AMD EPYC).", "Our DFT code, r²SCAN DFPT permittivity and Born charges with their ground state (6 atoms, 75 k-points): 1.8 min on 4 vCPUs (AMD EPYC).", "Our DFT code, r²SCAN DFPT Γ-point phonons with their ground state (6 atoms, 75 k-points): 4.2 min on 4 vCPUs (AMD EPYC).", "pydefect, finite-size charge corrections, 12 runs: 2 to 3 s each on 4 vCPUs, summing to 28 s.", "Its runs, timed or not, include those on the perfect crystal, and any on an element, but not those behind its hull of competing phases."]}}